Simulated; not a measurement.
{"material": "amorphous Ge₉Se₈₃S₈", "family": "infrared chalcogenide glasses", "design": {"base": "Se", "second": "S", "second_percent": 8, "third": "Ge", "third_percent": 9, "fourth": null, "fourth_percent": 0}, "nominal_atomic_percent": {"Ge": 9.0, "S": 8.0, "Se": 83.0}, "method": "One cell of this glass, which learned potentials quenched from the melt and DFT then relaxed. One cell's values scatter about the glass's. The melts were cooled under a load, which was chosen to bring six trial glasses near their measured densities. So fast a quench leaves more disorder than a real glass has, and the composition may really crystallise or unmix. VASP then calculated the cells in r²SCAN+rVV10 at one k-point, without spin. A learned potential proposes how the ions follow a strain or a field, and directions in which it slides are pinned. That can leave one cell's modulus a fifth too high. The moduli are Voigt's averages, an upper bound. Neighbours are counted within 0.4 Å of the sum of their covalent radii but not across four-membered rings, and their means are over the atoms. The mean bond length averages each kind of bond's median. The formation energy is from the elements' crystals and molecules, with no correction. The electrons' responses are plain r²SCAN's. The spectrum is of independent electrons on a finer mesh, with the empty bands raised by HSE06's shift. Tauc's line is fitted where α is 100,000 to 400,000 per cm. The index is at 1550 nm, from that spectrum alone. The index leaves out the defects' absorption, below the Tauc gap or under 0.25 eV in r²SCAN. A nearly gapless cell's index can be a fifth from the others'.", "check_against_measurements": {"summary": "Against measurements on chalcogenide films and glasses, this method's mean error, and its root-mean-square error in a change, were: density 3% low and 4% (32 cases, and 1 with no value); Young's modulus 14% low and 20% (32 cases); index 7% high and 11% (18 cases); dielectric constant κ 4% high and 24% (8 cases, and 2 with no value); Tauc gap 22% low and 29% (27 cases). Over amorphous materials of all sorts, they were 1% high and 2% for 50 bond lengths, and 1% high and 13% for 53 coordination numbers. Between like materials the Tauc gap did no better than predicting no change. There were too few cases to judge dielectric constant κ. No formation energy or thermal conductivity was compared.", "properties": {"density": {"bar": "met", "least_change_taken_as_resolved": "10%"}, "Young's modulus": {"bar": "missed, with an error in a change of 20%, against a bar of 13% and 44% for predicting no change", "least_change_taken_as_resolved": "22%"}, "refractive index": {"bar": "missed, with an error in a change of 11%, against a bar of 3.5% and 22% for predicting no change", "least_change_taken_as_resolved": "13%"}, "mean bond length": {"bar": "missed, with an error in a change of 2.7% among films, against a bar of 2% and 22% for predicting no change", "least_change_taken_as_resolved": "4%"}, "mean coordination number": {"bar": "missed, with an error in a change of 13% (15% among films), against a bar of 10% and 69% for predicting no change", "least_change_taken_as_resolved": "17%"}}, "failed": {"Tauc gap, between like materials": "an error in a change of 29%, against a bar of 9% and 24% for predicting no change"}}, "atoms_in_the_cell": {"Ge": 9, "S": 8, "Se": 83}, "density_g_per_cm3": 4.019, "youngs_modulus_gpa": 12.518, "mean_coordination": 2.18, "mean_bond_length_angstrom": 2.349, "formation_energy_ev_per_atom": 0.019, "static_dielectric_constant": 7.521, "refractive_index": 2.504, "bulk_modulus_gpa": 9.737, "shear_modulus_gpa": 4.868, "electronic_dielectric_constant": 6.32, "hse06_gap_between_levels_at_gamma_ev": 2.027, "failures": [], "structure_from_the_learned_potential": {"cubic_cell_side_angstrom": 14.532, "positions_angstrom": {"Ge": [[6.194, 1.966, 8.549], [1.513, 10.734, 1.161], [5.55, 9.507, 0.009], [4.743, 8.185, 11.509], [7.686, 9.773, 4.931], [9.163, 4.835, 9.648], [10.738, 1.623, 0.269], [9.252, 1.578, 2.814], [11.114, 6.906, 11.71]], "S": [[2.054, 14.239, 1.361], [6.056, 3.129, 10.48], [10.161, 14.462, 1.609], [1.312, 10.467, 7.93], [10.248, 6.762, 9.648], [13.838, 13.293, 4.821], [6.634, 14.47, 9.404], [13.208, 6.901, 7.921]], "Se": [[8.058, 1.18, 12.582], [3.347, 0.207, 4.7], [13.904, 3.953, 8.888], [7.314, 8.171, 3.17], [2.787, 13.724, 10.794], [13.081, 2.033, 0.445], [2.869, 2.919, 9.448], [10.619, 9.21, 11.981], [8.334, 13.499, 8.396], [10.205, 10.457, 2.294], [13.539, 12.985, 6.952], [11.265, 10.023, 8.377], [14.203, 6.224, 4.677], [1.797, 6.263, 9.927], [14.316, 4.502, 3.141], [10.846, 12.343, 10.788], [4.352, 7.497, 0.397], [5.066, 11.271, 9.037], [12.698, 11.395, 9.764], [3.207, 9.792, 2.613], [0.06, 8.113, 3.277], [6.28, 7.908, 9.688], [14.146, 10.405, 12.828], [5.622, 12.283, 6.977], [11.952, 10.163, 13.653], [10.355, 1.184, 12.508], [13.822, 11.078, 4.232], [4.292, 0.425, 12.182], [12.017, 4.268, 2.559], [5.49, 13.608, 13.665], [8.601, 8.607, 6.831], [13.878, 11.446, 1.949], [0.982, 0.694, 11.029], [9.998, 7.375, 5.375], [3.989, 0.014, 2.469], [3.438, 2.783, 0.628], [4.771, 4.213, 1.9], [2.369, 12.598, 14.486], [12.268, 2.779, 10.14], [7.694, 2.982, 6.984], [2.096, 2.225, 4.597], [5.145, 10.929, 1.874], [4.952, 7.107, 5.797], [3.176, 5.419, 3.19], [2.404, 8.231, 11.063], [10.367, 2.943, 8.797], [9.174, 11.47, 4.114], [13.644, 14.355, 14.299], [10.626, 2.172, 4.661], [5.511, 10.735, 5.252], [2.217, 9.715, 6.054], [1.06, 9.045, 14.095], [8.254, 4.604, 11.869], [8.822, 11.014, 0.46], [1.23, 12.647, 7.821], [0.914, 6.855, 7.822], [13.643, 4.596, 12.934], [4.689, 10.364, 12.469], [4.465, 4.587, 9.935], [7.035, 10.14, 9.583], [2.781, 4.104, 13.329], [13.603, 3.254, 6.665], [10.318, 14.214, 9.466], [0.913, 5.203, 14.27], [13.228, 7.506, 1.389], [11.36, 6.575, 2.346], [12.635, 8.858, 6.954], [7.85, 9.024, 14.169], [7.584, 13.356, 12.649], [7.6, 5.182, 7.903], [7.76, 0.182, 5.678], [10.104, 14.519, 5.376], [13.45, 6.568, 11.615], [8.265, 6.283, 4.221], [3.99, 2.007, 7.602], [13.615, 14.201, 11.96], [10.116, 5.306, 13.149], [3.783, 8.347, 7.333], [3.828, 5.043, 5.396], [5.586, 6.635, 13.113], [0.374, 1.409, 6.1], [9.242, 3.277, 1.164], [7.066, 1.115, 3.551]]}}, "structure_relaxed_by_dft": {"cubic_cell_side_angstrom": 14.556, "positions_angstrom": {"Ge": [[6.277, 1.893, 8.489], [1.443, 10.724, 1.184], [5.478, 9.473, 0.099], [4.606, 8.074, 11.645], [7.547, 9.81, 4.991], [9.202, 4.819, 9.54], [10.913, 1.541, 0.187], [9.426, 1.428, 2.741], [11.09, 6.914, 11.644]], "S": [[2.02, 14.213, 1.244], [5.965, 3.048, 10.403], [10.381, 14.366, 1.514], [1.192, 10.668, 7.968], [10.232, 6.788, 9.571], [13.757, 13.404, 4.771], [6.755, 14.462, 9.447], [13.176, 7.024, 7.906]], "Se": [[8.243, 1.083, 12.406], [3.382, 0.193, 4.588], [14.024, 3.971, 8.83], [7.156, 8.219, 3.238], [3.228, 14.031, 10.993], [13.272, 1.928, 0.348], [2.873, 2.971, 9.011], [10.57, 9.221, 11.932], [8.456, 13.456, 8.472], [10.097, 10.412, 2.354], [13.496, 13.178, 6.926], [11.219, 10.131, 8.358], [14.198, 6.15, 4.737], [1.803, 6.175, 9.753], [14.523, 4.581, 3.039], [11.073, 12.502, 10.9], [4.459, 7.372, 0.524], [5.123, 11.342, 9.225], [12.74, 11.422, 9.716], [3.086, 9.732, 2.666], [14.425, 8.147, 3.472], [6.017, 7.87, 9.704], [14.06, 10.407, 12.905], [5.69, 12.33, 7.153], [11.852, 10.108, 13.69], [10.549, 1.141, 12.446], [13.785, 11.171, 4.275], [4.578, 0.468, 12.714], [12.241, 4.129, 2.448], [5.844, 13.461, 13.879], [8.445, 8.651, 6.899], [13.811, 11.413, 1.969], [1.373, 0.883, 11.207], [9.843, 7.387, 5.451], [3.936, 0.065, 2.338], [3.265, 2.968, 0.715], [4.584, 4.194, 2.201], [2.408, 12.513, 14.474], [12.356, 2.801, 10.033], [7.789, 2.925, 6.943], [2.191, 2.283, 4.529], [5.025, 10.888, 1.971], [4.859, 7.264, 5.971], [3.029, 5.579, 3.379], [2.249, 7.81, 11.403], [10.456, 2.97, 8.66], [9.097, 11.444, 4.184], [13.737, 14.259, 14.19], [10.793, 2.011, 4.607], [5.422, 10.878, 5.342], [2.081, 9.912, 6.067], [0.883, 8.994, 14.201], [8.29, 4.557, 11.751], [8.78, 11.12, 0.521], [1.152, 12.846, 7.792], [0.898, 7.214, 7.847], [13.688, 4.638, 12.763], [4.438, 10.24, 12.616], [4.462, 4.542, 9.721], [6.954, 10.031, 9.817], [2.751, 4.503, 13.561], [13.728, 3.377, 6.576], [10.465, 14.248, 9.421], [0.672, 5.289, 14.376], [12.973, 7.635, 1.564], [11.305, 6.363, 2.472], [12.582, 8.921, 6.919], [7.797, 9.186, 14.154], [7.767, 13.295, 12.537], [7.575, 5.132, 7.847], [7.916, 0.048, 5.675], [10.263, 14.418, 5.387], [13.435, 6.637, 11.496], [8.094, 6.322, 4.316], [4.19, 1.989, 7.329], [13.994, 14.262, 11.855], [10.196, 5.186, 13.007], [3.648, 8.59, 7.408], [3.666, 5.247, 5.611], [5.701, 6.628, 13.205], [0.364, 1.49, 5.889], [9.402, 3.161, 1.115], [7.275, 0.787, 3.469]]}}, "run_times": ["melt and quench on a learned NEP in LAMMPS, and an anneal on PET-MAD-S 1.6, 6 runs (100 atoms): 1,056 to 1,418 s each on 4 vCPUs (AMD EPYC).", "r²SCAN+rVV10 relaxation in VASP, 6 runs (100 atoms): 509 to 3,985 s each on 16 vCPUs (AMD EPYC).", "r²SCAN response to a field in VASP, 4 runs (100 atoms): 1,487 to 2,286 s each on 16 vCPUs (AMD EPYC, Intel Xeon).", "r²SCAN+rVV10 force constants in VASP, 4 runs (100 atoms): 617 to 950 s each on 16 vCPUs (AMD EPYC, Intel Xeon).", "r²SCAN+rVV10 elastic constants in VASP, 6 runs (100 atoms): 928 to 2,068 s each on 16 vCPUs (AMD EPYC, Intel Xeon).", "HSE06 levels in VASP, 4 runs (100 atoms): 183 to 237 s each on 16 vCPUs (Intel Xeon).", "r²SCAN optical spectrum in VASP, 4 runs (100 atoms): 468 to 671 s each on 16 vCPUs (AMD EPYC, Intel Xeon)."]}